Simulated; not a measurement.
{"material": "amorphous La₀.₈Ti₀.₂O₁.₃₇N₀.₁₅ on 4H-SiC", "family": "amorphous insulators on GaN and silicon carbide", "design": {"channel": "4H-SiC", "host": "La", "guest": "Ti", "share": 0.2, "nitrogen": 0.1}, "what": "one periodic stack of partly crystallised La₀.₈Ti₀.₂O₁.₃₇N₀.₁₅ and 4H-SiC(0001), with two interfaces", "formula": "La28Ti7C120H24N6O59Si120", "method": "Quenched from the melt with the learned potential PET-MAD, and partly relaxed in r²SCAN with the channel's inner planes held. The barriers use this stack's line-up, HSE06 edges for the channel, and dielectric-dependent PBE0 edges for the vibrating glass. The channel is two mirrored halves, whose backs are capped with hydrogen and face each other across a gap.", "check_against_measurements": {"summary": "Barriers for holes were compared with 18 photoemission values from three groups, mostly of simple oxides on GaN. A change of insulator within one group's values was 0.63 eV off, against 1.03 eV for predicting no change, but among the metal oxides alone it was hardly better than predicting no change. Barriers for electrons failed the same check (1.6 eV off, no better than no change), and oxynitrides, the interface's own dipole and the other properties are unchecked.", "properties": {"barrier for holes": {"bar": "missed, with an error in a change of 0.63 eV, where 0.5 was allowed and predicting no change gives 1.03", "least_change_taken_as_resolved": "0.65 eV"}}, "failed": {"barrier for electrons": "an error in a change of 1.63 eV, against a bar of 0.50 and 1.60 for predicting no change"}}, "known_limit": "Against 12 measured cases on GaN and SiC, ten of this method's conduction edges were within about 0.8 eV, as often high as low. MgO's was about 3 eV too low, and that of an oxide of Al and Ti 1.5 eV too high. So a change in the barrier for electrons between insulators was no better than predicting none.", "caveats": ["By our own rule, a cell is partly crystallised if its cations' strongest Bragg peak is over half a perfect crystal's. Glassy ones have 0.15 to 0.4 of it, and some lie between.", "The hybrid's gaps of these glasses can miss those of real films by about 2 eV either way. Silica's is 9.9 eV against a measured 8.9 (Afanas'ev and Stesmans, 2000), and MgO's barriers on GaN are 2.3 eV for holes and 0.1 for electrons, against a measured 1.2 and 2.8 (Supardan and colleagues, 2019)."], "quench_ps": 13.8, "partly_crystallised": true, "strongest_bragg_peak_of_the_cations": 0.702, "barriers_ev": {"electrons": 0.376, "holes": 0.868}, "r2scan_gap_at_one_k_point_ev": 1.73, "largest_force_left_ev_angstrom": 0.097, "structure_from_learned_potential": {"lattice_angstrom": [[9.228, 5.328, 0.0], [-9.228, 5.328, 0.0], [0.0, 0.0, 45.599]], "sites_fractional": [["Si", 0.9947, 0.4985, 0.601], ["Si", 0.1639, 0.8359, 0.5965], ["Si", 0.9984, 0.0026, 0.6011], ["Si", 0.165, 0.3331, 0.6018], ["Si", 0.3306, 0.6654, 0.5996], ["Si", 0.3284, 0.166, 0.6031], ["Si", 0.4985, 0.5009, 0.6018], ["Si", 0.6646, 0.8346, 0.6024], ["Si", 0.4922, 0.9961, 0.6007], ["Si", 0.664, 0.3294, 0.6005], ["Si", 0.8309, 0.6638, 0.6012], ["Si", 0.8326, 0.1716, 0.6036], ["C", 0.1626, 0.6658, 0.5866], ["C", 0.3309, 0.003, 0.5863], ["C", 0.1646, 0.1673, 0.5872], ["C", 0.3311, 0.4985, 0.5871], ["C", 0.4978, 0.832, 0.5869], ["C", 0.4966, 0.3323, 0.5879], ["C", 0.6654, 0.6678, 0.5878], ["C", 0.8314, 0.003, 0.5885], ["C", 0.6639, 0.1624, 0.5874], ["C", 0.8304, 0.4984, 0.5866], ["C", 0.9954, 0.8341, 0.5867], ["C", 0.9986, 0.3339, 0.5879], ["Si", 0.1658, 0.6665, 0.5452], ["Si", 0.3332, 0.0012, 0.5453], ["Si", 0.1666, 0.1671, 0.5461], ["Si", 0.333, 0.4992, 0.5459], ["Si", 0.5003, 0.8332, 0.5458], ["Si", 0.499, 0.333, 0.5464], ["Si", 0.6663, 0.6668, 0.5463], ["Si", 0.8328, 0.001, 0.5466], ["Si", 0.6666, 0.1656, 0.5462], ["Si", 0.8326, 0.4996, 0.5457], ["Si", 0.9992, 0.8337, 0.5454], ["Si", 0.9994, 0.3329, 0.5463], ["C", 0.1667, 0.5, 0.5321], ["C", 0.3333, 0.8333, 0.5321], ["C", 0.1667, 1.0, 0.5321], ["C", 0.3333, 0.3333, 0.5321], ["C", 0.5, 0.6667, 0.5321], ["C", 0.5, 0.1667, 0.5321], ["C", 0.6667, 0.5, 0.5321], ["C", 0.8333, 0.8333, 0.5321], ["C", 0.6667, 1.0, 0.5321], ["C", 0.8333, 0.3333, 0.5321], ["C", 0.0, 0.6667, 0.5321], ["C", 0.0, 0.1667, 0.5321], ["Si", 0.1667, 0.5, 0.4905], ["Si", 0.3333, 0.8333, 0.4905], ["Si", 0.1667, 1.0, 0.4905], ["Si", 0.3333, 0.3333, 0.4905], ["Si", 0.5, 0.6667, 0.4905], ["Si", 0.5, 0.1667, 0.4905], ["Si", 0.6667, 0.5, 0.4905], ["Si", 0.8333, 0.8333, 0.4905], ["Si", 0.6667, 1.0, 0.4905], ["Si", 0.8333, 0.3333, 0.4905], ["Si", 0.0, 0.6667, 0.4905], ["Si", 0.0, 0.1667, 0.4905], ["C", 0.1667, 0.6667, 0.4767], ["C", 0.3333, 0.0, 0.4767], ["C", 0.1667, 0.1667, 0.4767], ["C", 0.3333, 0.5, 0.4767], ["C", 0.5, 0.8333, 0.4767], ["C", 0.5, 0.3333, 0.4767], ["C", 0.6667, 0.6667, 0.4767], ["C", 0.8333, 0.0, 0.4767], ["C", 0.6667, 0.1667, 0.4767], ["C", 0.8333, 0.5, 0.4767], ["C", 0.0, 0.8333, 0.4767], ["C", 0.0, 0.3333, 0.4767], ["Si", 0.1667, 0.6667, 0.4353], ["Si", 0.3333, 0.0, 0.4353], ["Si", 0.1667, 0.1667, 0.4353], ["Si", 0.3333, 0.5, 0.4353], ["Si", 0.5, 0.8333, 0.4353], ["Si", 0.5, 0.3333, 0.4353], ["Si", 0.6667, 0.6667, 0.4353], ["Si", 0.8333, 0.0, 0.4353], ["Si", 0.6667, 0.1667, 0.4353], ["Si", 0.8333, 0.5, 0.4353], ["Si", 0.0, 0.8333, 0.4353], ["Si", 0.0, 0.3333, 0.4353], ["C", 1.0, 0.5, 0.4216], ["C", 0.1667, 0.8333, 0.4216], ["C", 0.0, 0.0, 0.4216], ["C", 0.1667, 0.3333, 0.4216], ["C", 0.3333, 0.6667, 0.4216], ["C", 0.3333, 0.1667, 0.4216], ["C", 0.5, 0.5, 0.4216], ["C", 0.6667, 0.8333, 0.4216], ["C", 0.5, 1.0, 0.4216], ["C", 0.6667, 0.3333, 0.4216], ["C", 0.8333, 0.6667, 0.4216], ["C", 0.8333, 0.1667, 0.4216], ["Si", 1.0, 0.5, 0.3801], ["Si", 0.1667, 0.8333, 0.3801], ["Si", 0.0, 0.0, 0.3801], ["Si", 0.1667, 0.3333, 0.3801], ["Si", 0.3333, 0.6667, 0.3801], ["Si", 0.3333, 0.1667, 0.3801], ["Si", 0.5, 0.5, 0.3801], ["Si", 0.6667, 0.8333, 0.3801], ["Si", 0.5, 1.0, 0.3801], ["Si", 0.6667, 0.3333, 0.3801], ["Si", 0.8333, 0.6667, 0.3801], ["Si", 0.8333, 0.1667, 0.3801], ["C", 0.1667, 0.6667, 0.3663], ["C", 0.3333, 0.0, 0.3663], ["C", 0.1667, 0.1667, 0.3663], ["C", 0.3333, 0.5, 0.3663], ["C", 0.5, 0.8333, 0.3663], ["C", 0.5, 0.3333, 0.3663], ["C", 0.6667, 0.6667, 0.3663], ["C", 0.8333, 0.0, 0.3663], ["C", 0.6667, 0.1667, 0.3663], ["C", 0.8333, 0.5, 0.3663], ["C", 0.0, 0.8333, 0.3663], ["C", 0.0, 0.3333, 0.3663], ["H", 0.1667, 0.6667, 0.3428], ["H", 0.3333, 0.0, 0.3428], ["H", 0.1667, 0.1667, 0.3428], ["H", 0.3333, 0.5, 0.3428], ["H", 0.5, 0.8333, 0.3428], ["H", 0.5, 0.3333, 0.3428], ["H", 0.6667, 0.6667, 0.3428], ["H", 0.8333, 0.0, 0.3428], ["H", 0.6667, 0.1667, 0.3428], ["H", 0.8333, 0.5, 0.3428], ["H", 0.0, 0.8333, 0.3428], ["H", 0.0, 0.3333, 0.3428], ["Si", 0.0046, 0.5045, 0.0001], ["Si", 0.1655, 0.8327, 0.0083], ["Si", 0.9978, 0.9971, 0.9982], ["Si", 0.1707, 0.3384, 0.9987], ["Si", 0.335, 0.6753, 0.9997], ["Si", 0.3279, 0.1624, 0.9982], ["Si", 0.5014, 0.5047, 0.9974], ["Si", 0.6665, 0.8363, 0.9991], ["Si", 0.4994, 0.003, 0.001], ["Si", 0.6721, 0.3362, 0.9992], ["Si", 0.8339, 0.6628, 0.0001], ["Si", 0.8366, 0.169, 0.9975], ["C", 0.1684, 0.6668, 0.0159], ["C", 0.3335, 0.003, 0.0152], ["C", 0.1647, 0.1665, 0.0124], ["C", 0.3362, 0.5058, 0.0126], ["C", 0.5016, 0.8371, 0.0141], ["C", 0.4988, 0.3332, 0.0113], ["C", 0.6677, 0.6681, 0.0128], ["C", 0.8347, 0.0018, 0.0127], ["C", 0.6696, 0.1684, 0.0131], ["C", 0.836, 0.5001, 0.0145], ["C", 0.9971, 0.8332, 0.0144], ["C", 0.0022, 0.3352, 0.0127], ["Si", 0.167, 0.6661, 0.0566], ["Si", 0.3337, 0.0011, 0.0563], ["Si", 0.1661, 0.1668, 0.0544], ["Si", 0.3342, 0.5011, 0.0545], ["Si", 0.5006, 0.8338, 0.0552], ["Si", 0.4995, 0.3335, 0.054], ["Si", 0.6663, 0.6665, 0.0546], ["Si", 0.8337, 0.0007, 0.0545], ["Si", 0.6679, 0.1671, 0.0548], ["Si", 0.8334, 0.4995, 0.0553], ["Si", 0.999, 0.8335, 0.056], ["Si", 1.0, 0.3331, 0.0545], ["C", 0.1667, 0.5, 0.0689], ["C", 0.3333, 0.8333, 0.0689], ["C", 0.1667, 1.0, 0.0689], ["C", 0.3333, 0.3333, 0.0689], ["C", 0.5, 0.6667, 0.0689], ["C", 0.5, 0.1667, 0.0689], ["C", 0.6667, 0.5, 0.0689], ["C", 0.8333, 0.8333, 0.0689], ["C", 0.6667, 1.0, 0.0689], ["C", 0.8333, 0.3333, 0.0689], ["C", 0.0, 0.6667, 0.0689], ["C", 0.0, 0.1667, 0.0689], ["Si", 0.1667, 0.5, 0.1104], ["Si", 0.3333, 0.8333, 0.1104], ["Si", 0.1667, 1.0, 0.1104], ["Si", 0.3333, 0.3333, 0.1104], ["Si", 0.5, 0.6667, 0.1104], ["Si", 0.5, 0.1667, 0.1104], ["Si", 0.6667, 0.5, 0.1104], ["Si", 0.8333, 0.8333, 0.1104], ["Si", 0.6667, 1.0, 0.1104], ["Si", 0.8333, 0.3333, 0.1104], ["Si", 0.0, 0.6667, 0.1104], ["Si", 0.0, 0.1667, 0.1104], ["C", 0.1667, 0.6667, 0.1243], ["C", 0.3333, 0.0, 0.1243], ["C", 0.1667, 0.1667, 0.1243], ["C", 0.3333, 0.5, 0.1243], ["C", 0.5, 0.8333, 0.1243], ["C", 0.5, 0.3333, 0.1243], ["C", 0.6667, 0.6667, 0.1243], ["C", 0.8333, 0.0, 0.1243], ["C", 0.6667, 0.1667, 0.1243], ["C", 0.8333, 0.5, 0.1243], ["C", 0.0, 0.8333, 0.1243], ["C", 0.0, 0.3333, 0.1243], ["Si", 0.1667, 0.6667, 0.1657], ["Si", 0.3333, 0.0, 0.1657], ["Si", 0.1667, 0.1667, 0.1657], ["Si", 0.3333, 0.5, 0.1657], ["Si", 0.5, 0.8333, 0.1657], ["Si", 0.5, 0.3333, 0.1657], ["Si", 0.6667, 0.6667, 0.1657], ["Si", 0.8333, 0.0, 0.1657], ["Si", 0.6667, 0.1667, 0.1657], ["Si", 0.8333, 0.5, 0.1657], ["Si", 0.0, 0.8333, 0.1657], ["Si", 0.0, 0.3333, 0.1657], ["C", 1.0, 0.5, 0.1793], ["C", 0.1667, 0.8333, 0.1793], ["C", 0.0, 0.0, 0.1793], ["C", 0.1667, 0.3333, 0.1793], ["C", 0.3333, 0.6667, 0.1793], ["C", 0.3333, 0.1667, 0.1793], ["C", 0.5, 0.5, 0.1793], ["C", 0.6667, 0.8333, 0.1793], ["C", 0.5, 1.0, 0.1793], ["C", 0.6667, 0.3333, 0.1793], ["C", 0.8333, 0.6667, 0.1793], ["C", 0.8333, 0.1667, 0.1793], ["Si", 1.0, 0.5, 0.2209], ["Si", 0.1667, 0.8333, 0.2209], ["Si", 0.0, 0.0, 0.2209], ["Si", 0.1667, 0.3333, 0.2209], ["Si", 0.3333, 0.6667, 0.2209], ["Si", 0.3333, 0.1667, 0.2209], ["Si", 0.5, 0.5, 0.2209], ["Si", 0.6667, 0.8333, 0.2209], ["Si", 0.5, 1.0, 0.2209], ["Si", 0.6667, 0.3333, 0.2209], ["Si", 0.8333, 0.6667, 0.2209], ["Si", 0.8333, 0.1667, 0.2209], ["C", 0.1667, 0.6667, 0.2347], ["C", 0.3333, 0.0, 0.2347], ["C", 0.1667, 0.1667, 0.2347], ["C", 0.3333, 0.5, 0.2347], ["C", 0.5, 0.8333, 0.2347], ["C", 0.5, 0.3333, 0.2347], ["C", 0.6667, 0.6667, 0.2347], ["C", 0.8333, 0.0, 0.2347], ["C", 0.6667, 0.1667, 0.2347], ["C", 0.8333, 0.5, 0.2347], ["C", 0.0, 0.8333, 0.2347], ["C", 0.0, 0.3333, 0.2347], ["H", 0.1667, 0.6667, 0.2582], ["H", 0.3333, 0.0, 0.2582], ["H", 0.1667, 0.1667, 0.2582], ["H", 0.3333, 0.5, 0.2582], ["H", 0.5, 0.8333, 0.2582], ["H", 0.5, 0.3333, 0.2582], ["H", 0.6667, 0.6667, 0.2582], ["H", 0.8333, 0.0, 0.2582], ["H", 0.6667, 0.1667, 0.2582], ["H", 0.8333, 0.5, 0.2582], ["H", 0.0, 0.8333, 0.2582], ["H", 0.0, 0.3333, 0.2582], ["Ti", 0.9174, 0.3664, 0.6709], ["O", 0.8371, 0.273, 0.7747], ["La", 0.2615, 0.158, 0.7293], ["O", 0.512, 0.1792, 0.7863], ["O", 0.1644, 0.3255, 0.6379], ["O", 0.2703, 0.5877, 0.853], ["La", 0.4271, 0.8477, 0.8618], ["O", 0.0532, 0.2471, 0.8434], ["O", 0.6682, 0.3202, 0.6353], ["O", 0.8779, 0.2294, 0.7043], ["La", 0.8493, 0.8158, 0.6727], ["La", 0.5021, 0.3188, 0.9325], ["O", 0.873, 0.0266, 0.7988], ["O", 0.8414, 0.1685, 0.9615], ["La", 0.0354, 0.1703, 0.9287], ["La", 0.3654, 0.5564, 0.6737], ["O", 0.5848, 0.5636, 0.7046], ["O", 0.3656, 0.3713, 0.8966], ["N", 0.3887, 0.8336, 0.7926], ["Ti", 0.0824, 0.426, 0.8634], ["N", 0.9337, 0.4671, 0.8539], ["La", 0.6828, 0.3041, 0.8605], ["O", 0.8448, 0.6596, 0.9649], ["La", 0.6278, 0.003, 0.67], ["O", 0.2941, 0.3135, 0.6895], ["O", 0.466, 0.9787, 0.6356], ["La", 0.7036, 0.2851, 0.7357], ["O", 0.0198, 0.7566, 0.8093], ["O", 0.3508, 0.5804, 0.7315], ["O", 0.0282, 0.5307, 0.9652], ["La", 0.0374, 0.785, 0.8653], ["O", 0.2162, 0.9085, 0.7437], ["O", 0.585, 0.7713, 0.8312], ["O", 0.9923, 0.9777, 0.9624], ["N", 0.1351, 0.4189, 0.7905], ["O", 0.9112, 0.8218, 0.7493], ["N", 0.0743, 0.3984, 0.903], ["Ti", 0.5165, 0.5743, 0.7398], ["O", 0.0233, 0.7257, 0.9137], ["O", 0.996, 0.502, 0.6367], ["La", 0.0874, 0.4082, 0.7363], ["O", 0.2825, 0.9708, 0.8488], ["O", 0.316, 0.6592, 0.6348], ["O", 0.0748, 0.1936, 0.7535], ["O", 0.7116, 0.8863, 0.6987], ["O", 0.0721, 0.0458, 0.6942], ["La", 0.7781, 0.7624, 0.9306], ["O", 0.8232, 0.77, 0.8517], ["O", 0.1018, 0.4955, 0.6866], ["N", 0.5147, 0.3826, 0.8334], ["O", 0.6672, 0.8434, 0.6382], ["Ti", 0.0696, 0.2236, 0.7966], ["O", 0.5326, 0.7326, 0.9003], ["La", 0.377, 0.6127, 0.8029], ["La", 0.2537, 0.9553, 0.7985], ["O", 0.0176, 0.7477, 0.6963], ["O", 0.1818, 0.3461, 0.963], ["La", 0.8435, 0.0101, 0.7372], ["O", 0.6076, 0.7337, 0.7633], ["Ti", 0.1677, 0.1697, 0.66], ["La", 0.8868, 0.4677, 0.9259], ["O", 0.4966, 0.5057, 0.6375], ["La", 0.8476, 0.0044, 0.8575], ["La", 0.2183, 0.861, 0.944], ["Ti", 0.0296, 0.7587, 0.7351], ["O", 0.817, 0.9987, 0.9073], ["O", 0.2085, 0.1711, 0.8045], ["O", 0.6879, 0.3461, 0.9638], ["O", 0.3804, 0.802, 0.6883], ["La", 0.5434, 0.3519, 0.6704], ["O", 0.8434, 0.6691, 0.6364], ["O", 0.6462, 0.2306, 0.9064], ["O", 0.7939, 0.4078, 0.6883], ["O", 0.3124, 0.1356, 0.9625], ["O", 0.726, 0.4927, 0.7852], ["O", 0.6267, 0.0309, 0.7429], ["La", 0.9592, 0.5042, 0.7998], ["O", 0.0638, 0.0206, 0.8805], ["O", 0.4838, 0.1944, 0.7122], ["O", 0.3688, 0.8851, 0.9079], ["La", 0.4016, 0.8356, 0.738], ["O", 0.003, 0.0073, 0.637], ["Ti", 0.5364, 0.3595, 0.7944], ["La", 0.8002, 0.756, 0.7985], ["La", 0.2596, 0.2021, 0.8568], ["O", 0.4779, 0.0023, 0.9659], ["O", 0.6528, 0.074, 0.8484], ["La", 0.6448, 0.0388, 0.7966], ["O", 0.4433, 0.4112, 0.7638], ["O", 0.0156, 0.5889, 0.7484], ["O", 0.5017, 0.5108, 0.9611], ["O", 0.8366, 0.19, 0.64], ["O", 0.3253, 0.6973, 0.9645], ["O", 0.6612, 0.8397, 0.9634], ["La", 0.3185, 0.5482, 0.9273], ["La", 0.6207, 0.0038, 0.9291], ["N", 0.3119, 0.159, 0.6406], ["La", 0.1777, 0.7427, 0.6608], ["La", 0.5722, 0.5882, 0.8678], ["O", 0.6965, 0.5265, 0.9025]]}, "structure_after_r2scan": {"lattice_angstrom": [[9.228, 5.328, 0.0], [-9.228, 5.328, 0.0], [0.0, 0.0, 45.599]], "sites_fractional": [["Si", 0.9929, 0.4942, 0.6014], ["Si", 0.1651, 0.8351, 0.5913], ["Si", 0.999, 0.0026, 0.6011], ["Si", 0.1655, 0.3313, 0.6021], ["Si", 0.3339, 0.6641, 0.6], ["Si", 0.329, 0.1654, 0.6031], ["Si", 0.5005, 0.499, 0.6021], ["Si", 0.6663, 0.833, 0.6025], ["Si", 0.4953, 0.9951, 0.601], ["Si", 0.6646, 0.3285, 0.6003], ["Si", 0.8336, 0.662, 0.6011], ["Si", 0.8322, 0.1691, 0.6034], ["C", 0.1634, 0.665, 0.5875], ["C", 0.3326, 0.0017, 0.5867], ["C", 0.1652, 0.1662, 0.5872], ["C", 0.3323, 0.4971, 0.5875], ["C", 0.4993, 0.8309, 0.5871], ["C", 0.4971, 0.3308, 0.5879], ["C", 0.6675, 0.6664, 0.5882], ["C", 0.832, 0.0014, 0.5884], ["C", 0.6643, 0.1616, 0.5873], ["C", 0.8313, 0.497, 0.5865], ["C", 0.9973, 0.834, 0.5867], ["C", 0.9993, 0.3323, 0.588], ["Si", 0.1658, 0.6655, 0.5449], ["Si", 0.3343, 0.0019, 0.5449], ["Si", 0.1667, 0.1674, 0.5461], ["Si", 0.3336, 0.499, 0.5462], ["Si", 0.5011, 0.833, 0.546], ["Si", 0.4989, 0.3329, 0.5465], ["Si", 0.6664, 0.6661, 0.5465], ["Si", 0.8329, 0.0011, 0.5466], ["Si", 0.6669, 0.1652, 0.5462], ["Si", 0.8323, 0.4988, 0.5458], ["Si", 0.9987, 0.8338, 0.5448], ["Si", 0.9991, 0.3322, 0.5464], ["C", 0.1667, 0.5, 0.5321], ["C", 0.3333, 0.8333, 0.5321], ["C", 0.1667, 1.0, 0.5321], ["C", 0.3333, 0.3333, 0.5321], ["C", 0.5, 0.6667, 0.5321], ["C", 0.5, 0.1667, 0.5321], ["C", 0.6667, 0.5, 0.5321], ["C", 0.8333, 0.8333, 0.5321], ["C", 0.6667, 1.0, 0.5321], ["C", 0.8333, 0.3333, 0.5321], ["C", 0.0, 0.6667, 0.5321], ["C", 0.0, 0.1667, 0.5321], ["Si", 0.1667, 0.5, 0.4905], ["Si", 0.3333, 0.8333, 0.4905], ["Si", 0.1667, 1.0, 0.4905], ["Si", 0.3333, 0.3333, 0.4905], ["Si", 0.5, 0.6667, 0.4905], ["Si", 0.5, 0.1667, 0.4905], ["Si", 0.6667, 0.5, 0.4905], ["Si", 0.8333, 0.8333, 0.4905], ["Si", 0.6667, 1.0, 0.4905], ["Si", 0.8333, 0.3333, 0.4905], ["Si", 0.0, 0.6667, 0.4905], ["Si", 0.0, 0.1667, 0.4905], ["C", 0.1667, 0.6667, 0.4767], ["C", 0.3333, 0.0, 0.4767], ["C", 0.1667, 0.1667, 0.4767], ["C", 0.3333, 0.5, 0.4767], ["C", 0.5, 0.8333, 0.4767], ["C", 0.5, 0.3333, 0.4767], ["C", 0.6667, 0.6667, 0.4767], ["C", 0.8333, 0.0, 0.4767], ["C", 0.6667, 0.1667, 0.4767], ["C", 0.8333, 0.5, 0.4767], ["C", 0.0, 0.8333, 0.4767], ["C", 0.0, 0.3333, 0.4767], ["Si", 0.1667, 0.6667, 0.4353], ["Si", 0.3333, 0.0, 0.4353], ["Si", 0.1667, 0.1667, 0.4353], ["Si", 0.3333, 0.5, 0.4353], ["Si", 0.5, 0.8333, 0.4353], ["Si", 0.5, 0.3333, 0.4353], ["Si", 0.6667, 0.6667, 0.4353], ["Si", 0.8333, 0.0, 0.4353], ["Si", 0.6667, 0.1667, 0.4353], ["Si", 0.8333, 0.5, 0.4353], ["Si", 0.0, 0.8333, 0.4353], ["Si", 0.0, 0.3333, 0.4353], ["C", 1.0, 0.5, 0.4216], ["C", 0.1667, 0.8333, 0.4216], ["C", 0.0, 0.0, 0.4216], ["C", 0.1667, 0.3333, 0.4216], ["C", 0.3333, 0.6667, 0.4216], ["C", 0.3333, 0.1667, 0.4216], ["C", 0.5, 0.5, 0.4216], ["C", 0.6667, 0.8333, 0.4216], ["C", 0.5, 1.0, 0.4216], ["C", 0.6667, 0.3333, 0.4216], ["C", 0.8333, 0.6667, 0.4216], ["C", 0.8333, 0.1667, 0.4216], ["Si", 1.0, 0.5, 0.3801], ["Si", 0.1667, 0.8333, 0.3801], ["Si", 0.0, 0.0, 0.3801], ["Si", 0.1667, 0.3333, 0.3801], ["Si", 0.3333, 0.6667, 0.3801], ["Si", 0.3333, 0.1667, 0.3801], ["Si", 0.5, 0.5, 0.3801], ["Si", 0.6667, 0.8333, 0.3801], ["Si", 0.5, 1.0, 0.3801], ["Si", 0.6667, 0.3333, 0.3801], ["Si", 0.8333, 0.6667, 0.3801], ["Si", 0.8333, 0.1667, 0.3801], ["C", 0.1667, 0.6667, 0.3663], ["C", 0.3333, 0.0, 0.3663], ["C", 0.1667, 0.1667, 0.3663], ["C", 0.3333, 0.5, 0.3663], ["C", 0.5, 0.8333, 0.3663], ["C", 0.5, 0.3333, 0.3663], ["C", 0.6667, 0.6667, 0.3663], ["C", 0.8333, 0.0, 0.3663], ["C", 0.6667, 0.1667, 0.3663], ["C", 0.8333, 0.5, 0.3663], ["C", 0.0, 0.8333, 0.3663], ["C", 0.0, 0.3333, 0.3663], ["H", 0.1667, 0.6667, 0.3428], ["H", 0.3333, 0.0, 0.3428], ["H", 0.1667, 0.1667, 0.3428], ["H", 0.3333, 0.5, 0.3428], ["H", 0.5, 0.8333, 0.3428], ["H", 0.5, 0.3333, 0.3428], ["H", 0.6667, 0.6667, 0.3428], ["H", 0.8333, 0.0, 0.3428], ["H", 0.6667, 0.1667, 0.3428], ["H", 0.8333, 0.5, 0.3428], ["H", 0.0, 0.8333, 0.3428], ["H", 0.0, 0.3333, 0.3428], ["Si", 0.0037, 0.5047, 0.0001], ["Si", 0.1653, 0.8335, 0.0118], ["Si", 0.9983, 0.9978, 0.9986], ["Si", 0.17, 0.3375, 0.9988], ["Si", 0.3375, 0.6726, 0.0003], ["Si", 0.3271, 0.1626, 0.9981], ["Si", 0.5011, 0.502, 0.9976], ["Si", 0.6679, 0.8343, 0.999], ["Si", 0.5006, 0.0013, 0.0006], ["Si", 0.6726, 0.335, 0.9995], ["Si", 0.8326, 0.6613, 0.0006], ["Si", 0.8367, 0.1681, 0.9973], ["C", 0.1695, 0.6683, 0.0155], ["C", 0.3332, 0.0016, 0.0147], ["C", 0.1648, 0.1665, 0.0127], ["C", 0.336, 0.5036, 0.013], ["C", 0.5029, 0.8361, 0.0141], ["C", 0.4992, 0.3318, 0.0116], ["C", 0.6671, 0.6664, 0.0131], ["C", 0.8347, 0.001, 0.0129], ["C", 0.6691, 0.167, 0.0131], ["C", 0.8359, 0.4995, 0.0147], ["C", 0.9976, 0.8326, 0.0145], ["C", 0.002, 0.3356, 0.0126], ["Si", 0.1671, 0.6656, 0.0568], ["Si", 0.3345, 0.0016, 0.0565], ["Si", 0.1661, 0.1672, 0.0544], ["Si", 0.3345, 0.5007, 0.0545], ["Si", 0.5015, 0.8338, 0.0551], ["Si", 0.4994, 0.3334, 0.0539], ["Si", 0.6658, 0.6659, 0.0545], ["Si", 0.8337, 0.0009, 0.0543], ["Si", 0.6681, 0.1666, 0.0546], ["Si", 0.833, 0.4989, 0.0553], ["Si", 0.9981, 0.8333, 0.0564], ["Si", 0.9994, 0.3328, 0.0543], ["C", 0.1667, 0.5, 0.0689], ["C", 0.3333, 0.8333, 0.0689], ["C", 0.1667, 1.0, 0.0689], ["C", 0.3333, 0.3333, 0.0689], ["C", 0.5, 0.6667, 0.0689], ["C", 0.5, 0.1667, 0.0689], ["C", 0.6667, 0.5, 0.0689], ["C", 0.8333, 0.8333, 0.0689], ["C", 0.6667, 1.0, 0.0689], ["C", 0.8333, 0.3333, 0.0689], ["C", 0.0, 0.6667, 0.0689], ["C", 0.0, 0.1667, 0.0689], ["Si", 0.1667, 0.5, 0.1104], ["Si", 0.3333, 0.8333, 0.1104], ["Si", 0.1667, 1.0, 0.1104], ["Si", 0.3333, 0.3333, 0.1104], ["Si", 0.5, 0.6667, 0.1104], ["Si", 0.5, 0.1667, 0.1104], ["Si", 0.6667, 0.5, 0.1104], ["Si", 0.8333, 0.8333, 0.1104], ["Si", 0.6667, 1.0, 0.1104], ["Si", 0.8333, 0.3333, 0.1104], ["Si", 0.0, 0.6667, 0.1104], ["Si", 0.0, 0.1667, 0.1104], ["C", 0.1667, 0.6667, 0.1243], ["C", 0.3333, 0.0, 0.1243], ["C", 0.1667, 0.1667, 0.1243], ["C", 0.3333, 0.5, 0.1243], ["C", 0.5, 0.8333, 0.1243], ["C", 0.5, 0.3333, 0.1243], ["C", 0.6667, 0.6667, 0.1243], ["C", 0.8333, 0.0, 0.1243], ["C", 0.6667, 0.1667, 0.1243], ["C", 0.8333, 0.5, 0.1243], ["C", 0.0, 0.8333, 0.1243], ["C", 0.0, 0.3333, 0.1243], ["Si", 0.1667, 0.6667, 0.1657], ["Si", 0.3333, 0.0, 0.1657], ["Si", 0.1667, 0.1667, 0.1657], ["Si", 0.3333, 0.5, 0.1657], ["Si", 0.5, 0.8333, 0.1657], ["Si", 0.5, 0.3333, 0.1657], ["Si", 0.6667, 0.6667, 0.1657], ["Si", 0.8333, 0.0, 0.1657], ["Si", 0.6667, 0.1667, 0.1657], ["Si", 0.8333, 0.5, 0.1657], ["Si", 0.0, 0.8333, 0.1657], ["Si", 0.0, 0.3333, 0.1657], ["C", 1.0, 0.5, 0.1793], ["C", 0.1667, 0.8333, 0.1793], ["C", 0.0, 0.0, 0.1793], ["C", 0.1667, 0.3333, 0.1793], ["C", 0.3333, 0.6667, 0.1793], ["C", 0.3333, 0.1667, 0.1793], ["C", 0.5, 0.5, 0.1793], ["C", 0.6667, 0.8333, 0.1793], ["C", 0.5, 1.0, 0.1793], ["C", 0.6667, 0.3333, 0.1793], ["C", 0.8333, 0.6667, 0.1793], ["C", 0.8333, 0.1667, 0.1793], ["Si", 1.0, 0.5, 0.2209], ["Si", 0.1667, 0.8333, 0.2209], ["Si", 0.0, 0.0, 0.2209], ["Si", 0.1667, 0.3333, 0.2209], ["Si", 0.3333, 0.6667, 0.2209], ["Si", 0.3333, 0.1667, 0.2209], ["Si", 0.5, 0.5, 0.2209], ["Si", 0.6667, 0.8333, 0.2209], ["Si", 0.5, 1.0, 0.2209], ["Si", 0.6667, 0.3333, 0.2209], ["Si", 0.8333, 0.6667, 0.2209], ["Si", 0.8333, 0.1667, 0.2209], ["C", 0.1667, 0.6667, 0.2347], ["C", 0.3333, 0.0, 0.2347], ["C", 0.1667, 0.1667, 0.2347], ["C", 0.3333, 0.5, 0.2347], ["C", 0.5, 0.8333, 0.2347], ["C", 0.5, 0.3333, 0.2347], ["C", 0.6667, 0.6667, 0.2347], ["C", 0.8333, 0.0, 0.2347], ["C", 0.6667, 0.1667, 0.2347], ["C", 0.8333, 0.5, 0.2347], ["C", 0.0, 0.8333, 0.2347], ["C", 0.0, 0.3333, 0.2347], ["H", 0.1667, 0.6667, 0.2582], ["H", 0.3333, 0.0, 0.2582], ["H", 0.1667, 0.1667, 0.2582], ["H", 0.3333, 0.5, 0.2582], ["H", 0.5, 0.8333, 0.2582], ["H", 0.5, 0.3333, 0.2582], ["H", 0.6667, 0.6667, 0.2582], ["H", 0.8333, 0.0, 0.2582], ["H", 0.6667, 0.1667, 0.2582], ["H", 0.8333, 0.5, 0.2582], ["H", 0.0, 0.8333, 0.2582], ["H", 0.0, 0.3333, 0.2582], ["Ti", 0.9218, 0.3509, 0.6712], ["O", 0.8471, 0.2582, 0.774], ["La", 0.2658, 0.1425, 0.7287], ["O", 0.5238, 0.1664, 0.7876], ["O", 0.1642, 0.3205, 0.6384], ["O", 0.2803, 0.5735, 0.8532], ["La", 0.4333, 0.8317, 0.8619], ["O", 0.0624, 0.2335, 0.8444], ["O", 0.6705, 0.3211, 0.635], ["O", 0.8916, 0.2162, 0.7031], ["La", 0.8523, 0.8106, 0.6722], ["La", 0.5049, 0.3106, 0.9329], ["O", 0.8833, 0.0125, 0.7997], ["O", 0.8414, 0.1671, 0.9614], ["La", 0.05, 0.1646, 0.9286], ["La", 0.3708, 0.5512, 0.6738], ["O", 0.5906, 0.551, 0.704], ["O", 0.3664, 0.3568, 0.8975], ["N", 0.3953, 0.8219, 0.7925], ["Ti", 0.0907, 0.4139, 0.8636], ["N", 0.9404, 0.4544, 0.8542], ["La", 0.6871, 0.2865, 0.8601], ["O", 0.8439, 0.6593, 0.9656], ["La", 0.6271, 0.995, 0.6706], ["O", 0.2925, 0.3038, 0.6903], ["O", 0.4703, 0.9801, 0.6359], ["La", 0.7057, 0.2703, 0.737], ["O", 0.0268, 0.7418, 0.8099], ["O", 0.3594, 0.5704, 0.732], ["O", 0.0314, 0.5391, 0.9654], ["La", 0.0457, 0.7694, 0.8659], ["O", 0.2194, 0.896, 0.7434], ["O", 0.5943, 0.7581, 0.8308], ["O", 0.9926, 0.9758, 0.963], ["N", 0.1455, 0.4055, 0.7909], ["O", 0.9155, 0.8069, 0.7498], ["N", 0.0817, 0.3929, 0.9035], ["Ti", 0.524, 0.56, 0.7396], ["O", 0.0214, 0.7137, 0.9148], ["O", 0.9968, 0.4953, 0.6371], ["La", 0.0967, 0.3952, 0.7361], ["O", 0.2891, 0.9555, 0.849], ["O", 0.3179, 0.6555, 0.6351], ["O", 0.0827, 0.1791, 0.754], ["O", 0.7076, 0.871, 0.6991], ["O", 0.0727, 0.0338, 0.6938], ["La", 0.7892, 0.7597, 0.9297], ["O", 0.8319, 0.758, 0.8533], ["O", 0.1063, 0.4884, 0.6868], ["N", 0.5215, 0.37, 0.8338], ["O", 0.6693, 0.8404, 0.6383], ["Ti", 0.0789, 0.2086, 0.7964], ["O", 0.5485, 0.7271, 0.9003], ["La", 0.3864, 0.6024, 0.8019], ["La", 0.2607, 0.9424, 0.7986], ["O", 0.0125, 0.732, 0.6964], ["O", 0.1817, 0.3447, 0.9632], ["La", 0.8506, 0.9984, 0.7367], ["O", 0.6147, 0.715, 0.7643], ["Ti", 0.1686, 0.1642, 0.6603], ["La", 0.8878, 0.4524, 0.9259], ["O", 0.5009, 0.5002, 0.6379], ["La", 0.8567, 0.9926, 0.8582], ["La", 0.2173, 0.8316, 0.9452], ["Ti", 0.0337, 0.7452, 0.7353], ["O", 0.8274, 0.9986, 0.9079], ["O", 0.2197, 0.1593, 0.8045], ["O", 0.6919, 0.345, 0.9642], ["O", 0.3766, 0.7883, 0.6881], ["La", 0.5439, 0.339, 0.6708], ["O", 0.861, 0.6726, 0.636], ["O", 0.6466, 0.2171, 0.9065], ["O", 0.7925, 0.3844, 0.6888], ["O", 0.3112, 0.1357, 0.9627], ["O", 0.7319, 0.4744, 0.7853], ["O", 0.6332, 0.0188, 0.7431], ["La", 0.9676, 0.4905, 0.7996], ["O", 0.0736, 0.0088, 0.882], ["O", 0.4868, 0.1744, 0.7117], ["O", 0.3578, 0.8461, 0.909], ["La", 0.4065, 0.8251, 0.7377], ["O", 0.0037, 0.0041, 0.637], ["Ti", 0.5413, 0.3439, 0.7946], ["La", 0.808, 0.7422, 0.7991], ["La", 0.2663, 0.1877, 0.8571], ["O", 0.4785, 0.9993, 0.9655], ["O", 0.6582, 0.057, 0.8491], ["La", 0.6529, 0.0209, 0.7968], ["O", 0.4513, 0.3934, 0.7626], ["O", 0.0297, 0.5802, 0.7488], ["O", 0.4992, 0.5032, 0.9614], ["O", 0.8352, 0.1831, 0.64], ["O", 0.3288, 0.6894, 0.965], ["O", 0.6645, 0.8342, 0.9633], ["La", 0.3291, 0.5453, 0.9269], ["La", 0.6265, 0.9946, 0.9297], ["N", 0.3129, 0.1548, 0.6407], ["La", 0.1688, 0.7232, 0.6616], ["La", 0.5792, 0.5756, 0.8675], ["O", 0.6993, 0.5163, 0.9036]]}, "definitions": "The barrier for holes is the channel's valence edge less the insulator's, and that for electrons is the insulator's conduction edge less the channel's. By our own rule, the glass's valence edge passes over one filled level for every 20 anions, which in oxides usually puts it 0.2 to 0.7 eV under the highest, and with nitrogen can put it further. Its conduction edge passes over up to as many empty levels that are spread over fewer than ten atoms.", "run_times": ["r²SCAN and HSE06 on the channel's crystal (8 atoms): 8 s on 16 vCPUs (Intel Xeon).", "melt, quench and vibrations of the glass with PET-MAD, 6 runs (101 atoms): 1,390 to 2,125 s each on 4 vCPUs (AMD EPYC).", "r²SCAN relaxation of the glass in the DFT code, 6 runs (101 atoms): 418 to 1,112 s each on 16 vCPUs (AMD EPYC, Intel Xeon).", "levels of the glass in the DFT code, once with HSE06 and twice with dielectric-dependent PBE0, 6 runs (101 atoms): 565 to 717 s each on 16 vCPUs (Intel Xeon).", "melt and quench of the insulator on the channel with PET-MAD, 10 runs (268 atoms): 666 to 2,121 s each on 16 vCPUs (AMD EPYC, Intel Xeon).", "r²SCAN relaxation of the stack in the DFT code, 10 runs (364 atoms): 307 to 1,078 s each on 16 vCPUs (Intel Xeon)."]}